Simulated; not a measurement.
{"formula": "PtS4F", "space_group": "P-1", "property": "band gap", "method": {"name": "HSE06, without phonons or spin–orbit coupling, but for the values that name the coupling", "program": "dft", "known_error": "We have no test on such crystals, and in our tests on nine compounds of Pd, Pt or Ir without moments, none an oxide, fluoride or chloride, HSE06 missed the measured gap by 0.3 eV on average, either way."}, "notes": ["If this gap lies between the filled and the empty d levels of Pt, excitations within that shell can absorb light far below it.", "HSE06's band edges were sought on its k-mesh, at points where the ground state's bands lie at or near their edges, and where its own levels pointed to a narrower gap. So a place that symmetry doesn't fix is usually taken from those bands, and is only rough.", "The change that spin–orbit coupling makes to the gap is from HSE06 made self-consistent with it.", "Coordinates of k are in the reciprocal axes of the conventional cell."], "structure": {"cell": {"a": 5.409, "b": 5.529, "c": 9.307, "alpha": 106.23, "beta": 103.36, "gamma": 90.81}, "sites": [["Pt", "1a", 0, 0, 0], ["Pt", "1e", 0.5, 0.5, 0], ["S", "2i", 0.0752, 0.3518, 0.9261], ["S", "2i", 0.1735, 0.143, 0.5576], ["S", "2i", 0.3179, 0.1924, 0.3957], ["S", "2i", 0.3632, 0.851, 0.9258], ["F", "2i", 0.1702, 0.4228, 0.339]], "relaxed_in": "r²SCAN+rVV10", "starting_structure": "a calculated one from the Alexandria database"}, "values": {"band_gap_eV": 2.63, "gap_type": "indirect", "valence_top_at": "zone-boundary point k = (0.5, 0, 0)", "conduction_bottom_at": "near k = (0.29, −0.43, 0.34)", "least_direct_gap_eV": 2.83, "least_direct_gap_at": "near k = (0.47, 0.03, −0.54)", "band_gap_with_spin_orbit_eV": 2.61, "least_direct_gap_with_spin_orbit_eV": 2.81}, "ground_state": {"method": "r²SCAN+rVV10", "program": "dft", "energy_above_hull_meV_per_atom": 142, "band_gap_eV": 1.85, "band_gap_with_spin_orbit_eV": 1.83, "magnetic_order": "none"}, "run_times": {"this_property": ["HSE06 single point with band energies, 2 runs (12 atoms): 11 s (18 k-points, bands at 3 k-points) and 21 s (48 k-points, bands at 7 k-points) on 16 vCPUs (AMD EPYC).", "HSE06+SOC single point with band energies (12 atoms, 18 k-points, bands at 3 k-points): 67 s on 16 vCPUs (AMD EPYC).", "Together these used 26 vCPU-minutes."]}}